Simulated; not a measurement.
{"formula": "AgCuSnF6", "space_group": "P-31c", "property": "magnetic ordering temperature, exchange couplings and magnons", "method": {"name": "r²SCAN linear response, with a classical Monte Carlo", "program": "The DFT code and UppASD 6.0.2", "known_error": "Our tests had too few crystals with such spins to give its error, but a weak ferromagnet's temperature can be over ten times too high."}, "notes": ["These values belong to the calculated collinear order, which may well not be the real one, and another order would have others.", "The spins are turned slightly, with all the electrons free to relax, and the energy is mapped on E = −Σ J e·e over pairs of unit vectors, so a positive J favours parallel spins.", "The response is on a k-mesh of 405 points, with 192 empty bands and a smearing of 0.1 eV.", "The Curie–Weiss temperature is much rougher than an ordering temperature, and can have the wrong sign where couplings compete.", "The values leave out spin–orbit coupling.", "The remaining notes are on the crystal's structure and ground state.", "Without a U, r²SCAN can turn an insulating oxide or halide with moments into a metal.", "r²SCAN can give a metal moments that are too large, or that the real one lacks, and can choose the wrong order."], "caution": "Some of these results are doubtful; see the notes after them.", "structure": {"cell": {"a": 5.628, "c": 9.811}, "sites": [["Ag", "2b", 0, 0, 0], ["Cu", "2c", "1/3", "2/3", 0.25], ["Sn", "2d", "2/3", "1/3", 0.25], ["F", "12i", 0.0307, 0.3803, 0.6384]], "relaxed_in": "r²SCAN", "starting_structure": "a calculated one from the Alexandria database"}, "values": {"curie_temperature_K": null}, "ground_state": {"method": "r²SCAN", "program": "dft", "energy_above_hull_meV_per_atom": 120, "magnetic_order": "ferromagnetic", "kind_of_order_is_decided_in_this_method": false}, "notes_on_the_results": {"notes": ["This response gave KCuF₃ over four times its measured temperature, so for a fluoride with spins on Cu none of the figures below is given as a value.", "No d or f shell in it has a moment of over 0.25 μB, so the model takes the atoms with the largest moments for its spins. Such moments needn't act as rigid spins, so its temperatures may be far off.", "An oxide or a halide without a gap is often a false metal, whose couplings can be far from the real crystal's.", "In this calculation it is a metal. Its spins are Cu 0.07 μB, with what they induce around them.", "The chief couplings in meV, each with the first atom's number of such neighbours: Cu–Cu +0.04 (6 at 5.63 Å), +0.01 (6 at 5.88 Å).", "All of one atom's couplings add up to: Cu +0.33 meV. The model fades them out between 7 and 14 Å, and each sum is of the faded ones, though the chief couplings are given whole.", "In the model this order is stable against every small turn, so no spiral, canting or other order lies lower.", "In a classical Monte Carlo (UppASD) it orders at 1.0 K, against 1.3 K in mean field. Moments this small change their size as they turn, which the model leaves out, so the temperatures may be wrong by a factor of two or more. The Curie–Weiss temperature is +1.3 K.", "Magnons, by UppASD's linear spin-wave theory without anisotropy: their band is 12 meV wide, and the stiffness D of ħω = Dq² is 52 meV Å², the geometric mean of three principal values that run from 33 to 65. That is an exchange stiffness A of 0.01 pJ/m. The higher magnons would be broadened by the electrons' spin flips. The model holds these small moments at a fixed size, so its magnons may be far off.", "The remaining notes are on the crystal's structure and ground state.", "The magnetic order is undecided, since the lowest states are too close to rank with confidence."]}, "run_times": {"this_property": ["r²SCAN single point (18 atoms, 75 k-points, spin-polarised, light settings): 14 s on 4 vCPUs (AMD EPYC).", "r²SCAN single point with exchange couplings (18 atoms, 405 k-points, spin-polarised): 20 min on 16 vCPUs (AMD EPYC).", "UppASD, classical Heisenberg Monte Carlo temperature scan with the model's ground state and spin waves (2 spins and 86 couplings per cell, supercells of some thousands of spins): 21 s on 16 vCPUs (AMD EPYC).", "Together these used 5.5 vCPU-hours."]}}